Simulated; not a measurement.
{"formula": "U2Co21B6", "space_group": "Fm-3m", "property": "dilute substitutional solute", "of": {"solute": "O", "on_the_site_of": "B"}, "method": {"name": "r²SCAN supercell, relaxed in a fixed cell and corrected for its strain", "program": "dft", "known_error": "In pure non-magnetic metals, plain r²SCAN missed 22 measured heats of solution by 0.13 eV on average and up to 0.5, 32 changes of volume by 0.6 Å³ and up to 3.8, with transition metals' the worst, and 18 bindings with a vacancy by 0.07 eV and up to 0.2, and all three heats at saturation were 0.3 to 0.7 eV too high; no compound was checked; no magnet was checked in this functional."}, "notes": ["The values leave out spin–orbit coupling.", "The remaining notes are on the crystal's structure and ground state.", "r²SCAN puts the magnetic metals Cr, Fe and Co too low in energy beside many of their compounds, so one that has been made can seem unstable, most of all where that element is among its competing phases.", "A partly filled 5f shell has several states in r²SCAN, and a calculation can end in one that is up to 0.1 eV per atom above the lowest, with another gap and another ranking of the magnetic orders. In our tests, r²SCAN's volumes for metals with moments on uranium ran from 4% too small to 7% too large.", "DFT can miss strong correlation in the 5f bands of uranium, so the real states at the Fermi level may be quite different.", "r²SCAN can give a metal moments that are too large, or that the real one lacks, and can choose the wrong order."], "caution": "The crystal's structure or ground state is in some doubt; see the notes after the results.", "values": {"replaces": "B", "heat_of_solution_from_its_element_eV": 0.51, "chemical_potential_of_the_replaced_atom_for_that_heat_from_its_element_eV": -0.57, "heat_of_solution_at_saturation_eV": 5.55, "change_of_volume_Å3_per_solute_atom": 3.3, "solute_moment_μB": 0.1}, "structure": {"cell": {"a": 10.554}, "sites": [["U", "8c", 0.25, 0.25, 0.25], ["Co", "4a", 0, 0, 0], ["Co", "32f", 0.3829, 0.3829, 0.3829], ["Co", "48h", 0, 0.1697, 0.1697], ["B", "24e", 0.2737, 0, 0]], "relaxed_in": "r²SCAN", "starting_structure": "a measured one from the Crystallography Open Database"}, "ground_state": {"method": "r²SCAN", "program": "dft", "energy_above_hull_meV_per_atom": 6, "magnetic_order": "ferrimagnetic"}, "notes_on_the_results": {"notes": ["One atom of O took the place of one of B in a ferrimagnetic supercell of 116 atoms that repeats every 10.6 Å, and the atoms were relaxed in the fixed cell.", "Its heat of solution on B is 0.51 eV, counted from O₂ molecules. That is for the growth of the host that favours the solute most, with a chemical potential, counted from the element at 0 K, of −0.57 eV for B, in equilibrium with elemental Co and solid CoB from the Materials Project. At saturation the heat on B is 5.55 eV, with chemical potentials, counted from the elements at 0 K, of −5.05 eV for O and −0.57 eV for B, in equilibrium with elemental Co, solid UCo₃B₂ from the Materials Project and solid UO₂ from our own calculations. That heat depends on how stable solid UO₂ really is, for which only a predicted structure was used. The higher the heat at saturation, the less dissolves there. The other elements' sites weren't calculated, and may be cheaper.", "Relaxing moves the nearest atoms: 8 Co by between 0.09 Å inwards and 0.11 Å outwards. The O ends 0.40 Å off the site, and as nearest neighbours has 8 Co at 1.89 to 2.57 Å. By the cell's stress and the host's bulk modulus, each atom of O would swell the crystal by 3.3 Å³, or 32% of a mean atom's volume. The O has a moment of 0.13 μB, along the host's. It changes the crystal's net moment by −0.34 μB.", "No site between the atoms was calculated. The cell was relaxed again after the O had been pushed 0.3 Å off its place, so that no symmetry could hold it. That lowered the cell's energy by 0.05 eV for the lone O on B, and the results above are for that form. A lower form may still have been missed. Zero-point motion and the entropy of vibrations are left out.", "The remaining notes are on the crystal's structure and ground state.", "The ground state's moments on uranium are the spins alone, without the orbital moments that spin–orbit coupling brings. The real moments on uranium, and their order, may be quite different, and in many such metals they vanish."]}, "run_times": {"this_property": ["Choice of a supercell, 2 runs: 2 s each on 16 vCPUs (AMD EPYC).", "r²SCAN single point, 4 runs (spin-polarised): from 58 s (29 atoms, 8×8×8 k-mesh) to 27 min (116 atoms, 128 k-points) on 16 vCPUs (Intel Xeon), summing to 30 min.", "r²SCAN single point (116 atoms, 128 k-points, spin-polarised): 31 min on 32 vCPUs (Intel Xeon).", "r²SCAN relaxation in a fixed cell, 4 runs (116 atoms, 3×3×3 k-mesh, spin-polarised): from 7.2 min (4 steps) to 40 min (10 steps) on 16 vCPUs (Intel Xeon), summing to 84 min.", "Together these used 47 vCPU-hours.", "Its runs, timed or not, include those on the perfect crystal, but not any shared ones behind its elements' energies and its competing phases."]}}